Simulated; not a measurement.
{"formula": "Y3Mg3PtCuAg", "space_group": "P-6", "property": "optical response and colour of a metal", "method": {"name": "r²SCAN", "program": "dft", "known_error": "In our tests on 21 metals, its reflectance near 633 nm missed the measured one by 4 percentage points in the median, but by 19 to 28 in copper, TiN and AuAl₂, and in an earlier test by 38 in VN."}, "notes": ["The spectrum is that of independent particles, without local fields or spin–orbit coupling. The free electrons' damping isn't calculated, but taken as 0.1 eV. The transitions between bands are smeared by 0.1 eV, and their lifetimes, which would smooth peaks and dips, are left out.", "A reflectance is a flat surface's at normal incidence, and the colour is that of its mirror reflection in daylight. They and ε are means over polarisations. The film is free-standing and has that mean ε, and the sunlight is AM1.5G. The sphere is far smaller than the wavelength, and a value for a range is a mean over photon energy. The dip is the lowest clear local minimum from 390 to 750 nm, and its place is only rough.", "The lowest plasmon is taken as the first energy at which ε₁ rises through zero with an ε₂ under 2, or under 5 if that zero is sharp. The strongest peak of energy loss can lie far higher. Over 8 eV ε₁ often grazes zero, so the plasmon can be many eV wide, and another zero could have counted. Its energy hasn't been tested against measurement."], "structure": {"cell": {"a": 7.624, "c": 3.946}, "sites": [["Y", "3j", 0.3137, 0.0689, 0], ["Mg", "3k", 0.092, 0.6659, 0.5], ["Pt", "1b", 0, 0, 0.5], ["Cu", "1c", "1/3", "2/3", 0], ["Ag", "1f", "2/3", "1/3", 0.5]], "relaxed_in": "r²SCAN", "starting_structure": "a calculated one from the Open Quantum Materials Database"}, "values": {"unscreened_plasma_energy_of_free_electrons_eV": 3.86, "least_unscreened_plasma_energy_over_polarisations_eV": 3.32, "polarisation_of_plasmon_and_onset": "along c", "lowest_plasmon_eV": 11.93, "interband_onset_eV": null, "reflectance_percent": {"450 nm": 54, "550 nm": 59, "633 nm": 64, "650 nm": 63}, "permittivity_at_633_nm": {"ε1": -9.0, "ε2": 16}, "dip_in_reflectance": {"wavelength_nm": 560, "reflectance_percent": 59}, "interband_ε2": {"0.5 eV": 89, "0.75 eV": 58, "1 eV": 29, "1.25 eV": 23, "1.5 eV": 23, "2 eV": 15, "3 eV": 7.6, "5 eV": 6.3}, "plasmonic_quality_−ε1/ε2_at_633_nm": 0.57, "colour_CIELAB": {"L*": 82, "a*": -2, "b*": 6, "C*": 6}, "sunlight_absorbed_by_an_opaque_piece_percent": 35, "daylight_through_a_10_nm_film_percent": 30, "width_of_hyperbolic_range_eV": 0.0, "absorption_of_a_small_sphere_in_water_um2_per_um3": {"400 to 700 nm": 25, "700 to 1350 nm": 5.3}, "mean_interband_ε2_from_800_to_2500_nm": 39}, "ground_state": {"method": "r²SCAN", "program": "dft", "energy_above_hull_meV_per_atom": 0, "magnetic_order": "none"}, "notes_on_the_results": {"notes": ["The free electrons' plasma energy is 3.86 eV (3.3 across c and 4.8 along c). The plasmon is given for light polarised along c, where the crystal conducts best. With the transitions between bands, the lowest plasmon lies at 11.93 eV, where that polarisation's ε₁ rises through zero and ε₂, with the free electrons' part, is 0.73.", "Up to 8 eV, the mean ε₂ of the transitions between bands has a local peak of 6.3 at 5.0 eV. For light polarised along c, the ε₂ of the transitions between bands is already over 1 at 0.3 eV, the lowest energy that is looked at, so no onset is given. A clear window, in which it stays under 1 just above the plasmon, is looked for only where the plasmon lies under 5 eV.", "Between 0.5 and 5 eV, a small sphere of it in water absorbs with its most prominent peak at 4.08 eV, where its cross-section for each volume is 82 μm² per μm³ and ε is −1.8 + 4.4i. The sphere's plasmon needs ε₁ near −3.5 and a small ε₂.", "From 4.53 eV to 4.85 eV, ε₁ is negative for one polarisation and positive for another. But to count as hyperbolic it has to be larger in size than ε₂ in both, and no such range is 0.05 eV wide. Within that stretch it comes nearest at 4.76 eV, where ε is 0.18 + 5.5i across c and −0.75 + 5.1i along c."]}, "run_times": {"this_property": ["r²SCAN single point with independent-particle optics (9 atoms, 396 k-points, 139 bands, k·p interpolation between the k-points): 98 s on 4 vCPUs (AMD EPYC)."]}}